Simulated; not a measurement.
{"formula": "CuBi2", "space_group": "C2/m", "property": "Bader charges", "method": {"name": "r²SCAN+rVV10, with Bader's analysis of the density", "program": "our DFT code", "known_error": "In our tests on over 100 crystals, our DFT code's and VASP's mean charges of an element differed by 0.01 e in the median, and by about 0.3 e at most, in perchlorates, where our DFT code's match a calculation with all the electrons."}, "notes": ["Sites are numbered by element in the order of the structure's list, and are given only where an element's atoms differ by 0.05 e or more.", "A Bader charge is not an oxidation state: in a salt it's usually smaller, and in an alloy it also counts how the atoms share the space.", "Our own script averages the atoms' charges, and gives any maximum of the density on a bond between two like atoms of a non-metal or metalloid to those atoms.", "Electrons between the atoms, as in an electride, count as an atom's unless the density has a maximum there.", "The values leave out spin–orbit coupling."], "values": {"mean_charges_e": {"Cu": -0.15, "Bi": 0.08}, "charges_of_unlike_sites_e": {"Bi1": 0.13, "Bi2": 0.03}, "mean_basin_volumes_Å3": {"Cu": 14.3, "Bi": 29.8}}, "structure": {"cell": {"a": 12.967, "b": 4.108, "c": 5.659, "beta": 101.25}, "sites": [["Cu", "4i", 0.2271, 0, 0.3606], ["Bi", "4i", 0.1628, 0, 0.8274], ["Bi", "4i", 0.4237, 0, 0.695]], "relaxed_in": "r²SCAN+rVV10", "starting_structure": "a calculated one from the Alexandria database"}, "ground_state": {"method": "r²SCAN+rVV10", "program": "our DFT code", "energy_above_hull_meV_per_atom": 137, "magnetic_order": "none"}, "run_times": {"this_property": ["Our DFT code, r²SCAN+rVV10 single point with Bader charges (6 atoms, 588 k-points): 13 s on 16 vCPUs (AMD EPYC)."]}}